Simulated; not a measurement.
{"material": "amorphous SiO₂/largely crystalline HfO₂ with an oxide layer of 50% Sc and 50% V", "family": "dipole layers between amorphous silica and largely crystalline hafnia", "design": {"dopant": "Sc", "codopant": "V", "share": 50}, "added_cations_1e14_per_cm2": {"Sc": 3.63, "V": 3.63}, "method": "Learned potentials made this structure. NEP89 quenched the two films, and PET-MAD relaxed them, and then, with every mass set to 25 u, melted the middle of the stack at 5000 K, held it at 3200 K for 4.5 ps, cooled it to 1400 K in 9 ps and then to 100 K, and relaxed it. r²SCAN at 500 eV (PAW, Γ point, dipole correction) then relaxed it for up to 12 steps, towards 0.12 eV/Å. Atoms tagged 0 stayed where the potentials put them, and those tagged 2 moved as one body. The undoped stacks' and crystalline oxides' values were calculated beforehand in the DFT code, with the same PAW files. A threshold shift is the vacuum step of a blank, which is the same stack with a layer of HfO₂, less this stack's.", "check_against_measurements": "This method missed its check: for six elements, differences between mean shifts were 0.32 V off, where 0.25 was allowed and predicting no change gives 0.44. That supports a large change's direction, and not its size. The other quantities are unchecked. Measured with Sc alone, in other stacks: −0.05 V for a whole film of its oxide, with fixed charge taken out (Adachi et al., ECS Transactions 11(4), 157, 2007). No measured shift was compared for V.", "limits": "There is no silicon channel, gate metal or fixed charge, and the layer was put at the interface by hand. The potentials have no explicit long-range electrostatics. PET-MAD's energies favour large dipoles more than r²SCAN's do, so it probably exaggerates differences between layers. The slab's free faces can set its gap. The melt's height is fixed by an assumed volume for each oxide, which the added thickness mostly repeats.", "note": "This is one small glass. Its step scatters from glass to glass by 0.6 to 1.2 V, depending on the layer, so only the mean of many is a prediction. A state's shares are as the DFT code divides it among the atoms, and another division would give other shares.", "zero_of_the_shifts": "The blank only adds HfO₂ to HfO₂, which should shift nothing, yet its vacuum step lies 0.26 ± 0.05 V from that of the stack with no layer, for an unknown cause. So the zero of these shifts is unsure by about that much, and those from the blank were mostly more negative than the measured ones. This layer's mean shift is negative from the blank and positive from the stack with no layer, so the calculation doesn't show which way it moves a threshold.", "threshold_shift_of_all_cells_V": {"mean": -0.174, "standard_error": 0.071, "cells": 126, "mean_from_the_stack_with_no_layer": 0.092}, "r2SCAN": {"vacuum_step_hafnia_less_silica_eV": -1.739, "slab_gap_eV": 2.094, "highest_filled_state_shares": {"O": 0.95, "Si": 0.02, "Hf": 0.0, "V": 0.01, "Sc": 0.02}, "lowest_empty_state_shares": {"O": 0.24, "Si": 0.0, "Hf": 0.02, "V": 0.73, "Sc": 0.01}, "threshold_shift_V": 1.192, "largest_force_left_eV_per_angstrom": 0.093, "dopants": {"Sc": {"effective_coordination_number": 5.26, "oxygen_bond_angstrom": 2.087, "share_of_its_oxygens_on_Si": 0.21, "share_of_its_oxygens_on_Hf": 0.68}, "V": {"effective_coordination_number": 3.9, "oxygen_bond_angstrom": 1.734, "share_of_its_oxygens_on_Si": 0.12, "share_of_its_oxygens_on_Hf": 0.75}}, "Si_O_Si_bridges": 44, "oxygens_on_one_Si": 8, "O_O_bonds": 0}, "structure_from_the_learned_potentials": {"cell_angstrom": [10.5, 10.5, 29.0], "elements": "O O Si Si O O O O O Si O O O Si Si Si O O Si O Si O O Si O Si O Si O O O O O O O Si Si O Si O Si Si Si O O O Si Si O Si O O O O Si O O Si O O O O O O Si O O O O O Si O Hf O O O O Hf Hf Hf O O O O O Hf O Hf O Hf O O O O Hf Hf O O Hf O O O Hf Hf Hf O O O O Hf O O Hf O O Hf Hf O O O O O O O O Hf O Hf O O O O Hf O O O Hf Hf O Hf O O Hf O O O V Sc O O O O O O Sc O O O O O V V V Sc O O Sc O", "tags": "010111000101001111101011001110110110000000100001010000011011101101010011221212221111212121112222121211121222112221121122122111121112122122211212111111111111111111111111", "positions_angstrom": [[4.548, 9.423, 6.057], [9.814, 3.41, 9.144], [1.286, 8.733, 8.666], [0.296, 2.205, 9.565], [4.775, 4.671, 12.736], [3.758, 2.103, 10.9], [8.358, 1.677, 8.228], [8.595, 7.397, 7.521], [8.01, 4.345, 7.333], [4.949, 5.777, 9.856], [7.079, 8.586, 5.568], [10.119, 1.013, 10.429], [4.397, 6.359, 8.444], [4.321, 5.8, 6.948], [8.582, 9.121, 12.986], [2.27, 2.194, 11.606], [8.569, 8.124, 9.892], [7.832, 3.989, 11.293], [9.01, 5.052, 11.065], [0.946, 1.65, 8.21], [9.386, 7.119, 8.903], [2.76, 8.645, 7.979], [5.901, 1.512, 9.439], [3.709, 5.869, 12.524], [8.089, 6.135, 5.341], [7.242, 4.876, 5.988], [8.463, 6.382, 11.881], [4.575, 2.487, 9.511], [7.764, 4.739, 14.241], [6.336, 0.711, 5.086], [3.895, 6.29, 10.965], [1.839, 3.126, 12.879], [6.229, 2.314, 7.125], [7.322, 8.642, 12.006], [2.137, 5.629, 12.688], [0.662, 1.818, 6.599], [0.393, 9.435, 5.992], [3.767, 2.085, 8.059], [6.037, 2.273, 5.527], [2.039, 2.406, 6.023], [8.977, 3.139, 7.796], [6.831, 1.205, 8.125], [0.476, 10.375, 11.217], [0.237, 0.528, 5.693], [6.647, 10.227, 7.504], [4.456, 2.57, 5.386], [3.451, 2.866, 6.642], [7.578, 7.414, 10.975], [1.895, 8.942, 5.55], [0.961, 4.552, 12.936], [9.952, 2.892, 6.514], [6.951, 3.549, 5.016], [3.434, 4.455, 6.924], [9.718, 8.455, 5.398], [8.378, 7.651, 5.934], [4.99, 4.111, 9.675], [0.141, 4.978, 14.249], [3.227, 8.516, 6.405], [9.951, 9.594, 12.21], [10.415, 4.582, 11.684], [1.699, 0.687, 11.965], [3.613, 6.975, 6.077], [4.029, 7.027, 13.605], [6.738, 3.263, 16.944], [6.135, 9.835, 6.007], [9.12, 5.667, 9.547], [0.512, 7.299, 8.843], [6.343, 6.567, 10.293], [0.296, 9.447, 7.605], [5.799, 5.492, 6.382], [4.035, 7.861, 14.974], [1.236, 9.433, 10.123], [1.54, 0.109, 22.455], [5.375, 8.863, 21.975], [6.147, 0.348, 15.761], [0.172, 0.113, 23.927], [0.833, 7.13, 20.364], [9.377, 1.859, 23.555], [1.539, 7.109, 22.453], [9.377, 8.857, 23.557], [8.809, 1.929, 18.219], [8.93, 8.638, 18.963], [0.523, 6.875, 16.417], [8.878, 8.031, 14.152], [5.42, 7.112, 23.933], [6.496, 3.73, 12.751], [8.232, 0.109, 23.983], [5.168, 5.497, 19.867], [2.652, 1.859, 22.171], [7.674, 7.16, 18.343], [1.803, 5.443, 18.334], [0.524, 0.393, 18.159], [0.172, 7.112, 23.928], [8.232, 3.61, 23.982], [4.124, 8.858, 23.558], [6.788, 7.109, 22.46], [6.635, 7.15, 20.355], [0.125, 5.365, 21.97], [4.883, 1.862, 19.894], [7.9, 1.859, 22.171], [6.478, 8.929, 18.24], [8.02, 7.254, 16.438], [7.898, 3.914, 18.654], [1.54, 3.609, 22.454], [5.244, 1.917, 16.377], [8.231, 7.108, 23.984], [5.42, 0.111, 23.932], [7.901, 5.36, 22.17], [2.97, 1.869, 18.976], [7.844, 0.049, 18.752], [7.902, 8.858, 22.171], [5.42, 3.611, 23.934], [4.124, 5.359, 23.56], [3.254, 7.122, 16.273], [1.384, 3.572, 20.323], [4.125, 1.858, 23.56], [5.28, 8.783, 19.889], [4.15, 7.162, 19.523], [0.125, 8.864, 21.971], [5.374, 5.364, 21.976], [8.791, 4.568, 16.629], [0.172, 3.61, 23.926], [2.979, 3.61, 23.982], [6.554, 0.101, 20.362], [6.233, 1.919, 12.196], [0.01, 1.867, 19.752], [6.522, 3.531, 20.207], [6.789, 0.108, 22.46], [3.472, 0.41, 16.781], [8.668, 10.247, 16.756], [4.025, 3.896, 19.481], [2.98, 0.109, 23.982], [0.247, 5.23, 19.876], [0.125, 1.864, 21.969], [2.653, 8.86, 22.167], [1.388, 0.093, 20.381], [9.376, 5.359, 23.556], [6.788, 3.61, 22.46], [5.373, 1.864, 21.976], [10.018, 1.152, 16.569], [5.873, 1.407, 18.273], [2.979, 7.109, 23.981], [0.136, 9.021, 19.862], [2.652, 5.36, 22.169], [1.147, 0.765, 15.331], [9.293, 0.264, 20.166], [2.801, 0.298, 15.205], [6.093, 0.813, 13.71], [3.45, 3.315, 16.875], [2.999, 9.149, 14.698], [5.517, 8.296, 15.29], [0.897, 2.9, 17.859], [1.654, 8.465, 18.282], [1.486, 2.873, 10.373], [9.285, 6.218, 15.055], [9.39, 3.569, 20.021], [6.463, 5.471, 18.353], [3.931, 1.273, 14.404], [6.24, 2.719, 14.636], [4.06, 10.355, 19.809], [7.883, 3.585, 15.561], [1.857, 6.969, 17.338], [2.511, 3.441, 18.245], [2.498, 10.432, 18.562], [7.826, 10.272, 13.848], [8.957, 2.307, 15.244], [7.349, 9.056, 15.614], [9.025, 5.752, 18.954]]}, "structure_after_r2SCAN": {"cell_angstrom": [10.5, 10.5, 29.0], "elements": "O O Si Si O O O O O Si O O O Si Si Si O O Si O Si O O Si O Si O Si O O O O O O O Si Si O Si O Si Si Si O O O Si Si O Si O O O O Si O O Si O O O O O O Si O O O O O Si O Hf O O O O Hf Hf Hf O O O O O Hf O Hf O Hf O O O O Hf Hf O O Hf O O O Hf Hf Hf O O O O Hf O O Hf O O Hf Hf O O O O O O O O Hf O Hf O O O O Hf O O O Hf Hf O Hf O O Hf O O O V Sc O O O O O O Sc O O O O O V V V Sc O O Sc O", "tags": "010111000101001111101011001110110110000000100001010000011011101101010011221212221111212121112222121211121222112221121122122111121112122122211212111111111111111111111111", "positions_angstrom": [[4.548, 9.423, 6.057], [9.822, 3.397, 9.143], [1.286, 8.733, 8.666], [0.297, 2.191, 9.567], [5.165, 4.708, 12.8], [3.807, 2.148, 10.869], [8.358, 1.677, 8.228], [8.595, 7.397, 7.521], [8.01, 4.345, 7.333], [5.014, 5.754, 9.829], [7.079, 8.586, 5.568], [10.156, 0.983, 10.438], [4.397, 6.359, 8.444], [4.321, 5.8, 6.948], [8.775, 9.026, 12.983], [2.331, 2.207, 11.572], [8.593, 8.113, 9.897], [8.292, 3.898, 11.494], [9.272, 5.116, 11.137], [0.946, 1.65, 8.21], [9.396, 7.11, 8.897], [2.76, 8.645, 7.979], [5.917, 1.503, 9.441], [4.05, 5.866, 12.604], [8.089, 6.135, 5.341], [7.242, 4.876, 5.988], [8.525, 6.377, 11.901], [4.612, 2.498, 9.478], [8.14, 4.746, 14.394], [6.336, 0.711, 5.086], [3.997, 6.171, 11.008], [2.001, 3.16, 12.844], [6.229, 2.314, 7.125], [7.444, 8.614, 12.064], [2.524, 5.629, 13.012], [0.662, 1.818, 6.599], [0.393, 9.435, 5.992], [3.767, 2.085, 8.059], [6.037, 2.273, 5.527], [2.039, 2.406, 6.023], [8.977, 3.139, 7.796], [6.831, 1.205, 8.125], [0.566, 10.37, 11.202], [0.237, 0.528, 5.693], [6.647, 10.227, 7.504], [4.456, 2.57, 5.386], [3.451, 2.866, 6.642], [7.63, 7.393, 10.994], [1.895, 8.942, 5.55], [1.252, 4.635, 12.986], [9.952, 2.892, 6.514], [6.951, 3.549, 5.016], [3.434, 4.455, 6.924], [9.718, 8.455, 5.398], [8.378, 7.651, 5.934], [5.083, 4.104, 9.602], [0.414, 4.944, 14.308], [3.227, 8.516, 6.405], [10.112, 9.497, 12.173], [10.775, 4.923, 11.698], [1.77, 0.706, 11.947], [3.613, 6.975, 6.077], [4.501, 7.114, 13.537], [7.331, 3.196, 17.052], [6.135, 9.835, 6.007], [9.203, 5.665, 9.589], [0.512, 7.299, 8.843], [6.405, 6.552, 10.284], [0.296, 9.447, 7.605], [5.799, 5.492, 6.382], [4.518, 7.82, 14.982], [1.323, 9.447, 10.103], [2.206, 0.056, 22.531], [6.041, 8.811, 22.052], [6.56, 0.286, 15.811], [0.838, 0.06, 24.004], [1.497, 7.084, 20.437], [10.043, 1.806, 23.632], [2.206, 7.056, 22.53], [10.043, 8.805, 23.634], [9.435, 1.887, 18.309], [9.578, 8.608, 19.033], [1.008, 6.853, 16.488], [9.132, 7.948, 14.141], [6.086, 7.059, 24.01], [6.866, 3.728, 12.883], [8.898, 0.056, 24.06], [5.828, 5.428, 19.951], [3.318, 1.806, 22.248], [8.317, 7.12, 18.452], [2.395, 5.428, 18.362], [1.129, 0.372, 18.211], [0.839, 7.059, 24.005], [8.898, 3.557, 24.058], [4.79, 8.805, 23.635], [7.455, 7.057, 22.536], [7.296, 7.104, 20.436], [0.791, 5.312, 22.047], [5.526, 1.782, 19.978], [8.566, 1.807, 22.248], [7.102, 8.888, 18.343], [8.546, 7.278, 16.541], [8.552, 3.875, 18.736], [2.206, 3.557, 22.531], [5.807, 1.897, 16.493], [8.897, 7.056, 24.061], [6.086, 0.058, 24.009], [8.567, 5.308, 22.247], [3.608, 1.81, 19.066], [8.475, -0.004, 18.849], [8.569, 8.806, 22.248], [6.087, 3.558, 24.01], [4.79, 5.306, 23.636], [3.73, 7.009, 16.224], [2.055, 3.539, 20.396], [4.791, 1.805, 23.637], [5.902, 8.719, 19.975], [4.804, 7.089, 19.629], [0.792, 8.811, 22.048], [6.04, 5.311, 22.053], [9.328, 4.556, 16.712], [0.838, 3.558, 24.003], [3.646, 3.557, 24.058], [7.182, 0.065, 20.449], [6.478, 1.957, 12.27], [0.654, 1.813, 19.825], [7.189, 3.488, 20.293], [7.455, 0.056, 22.537], [4.007, 0.462, 16.82], [9.189, 10.225, 16.818], [4.681, 3.842, 19.56], [3.646, 0.056, 24.059], [0.905, 5.189, 19.945], [0.791, 1.811, 22.046], [3.319, 8.807, 22.244], [2.037, 0.032, 20.44], [10.042, 5.306, 23.633], [7.454, 3.557, 22.536], [6.04, 1.812, 22.052], [10.541, 1.106, 16.629], [6.493, 1.341, 18.355], [3.645, 7.056, 24.058], [0.785, 8.967, 19.937], [3.318, 5.307, 22.246], [1.646, 0.734, 15.375], [9.938, 0.216, 20.252], [3.301, 0.296, 15.257], [6.445, 0.788, 13.75], [4.067, 3.283, 16.963], [3.515, 9.14, 14.799], [5.999, 8.181, 15.375], [1.54, 2.877, 17.964], [2.272, 8.417, 18.31], [1.477, 2.869, 10.382], [9.663, 6.227, 15.14], [10.055, 3.528, 20.09], [7.119, 5.422, 18.443], [4.349, 1.256, 14.368], [6.71, 2.68, 14.736], [4.683, 10.28, 19.849], [8.407, 3.567, 15.655], [2.383, 6.918, 17.348], [3.154, 3.382, 18.354], [3.109, 10.388, 18.6], [8.145, 10.213, 13.888], [9.48, 2.285, 15.323], [7.778, 9.037, 15.693], [9.688, 5.716, 19.025]]}, "run_times": ["melt and quench of 2 cells with the learned potential PET-MAD, 64 runs (168 atoms): 1,994 to 5,073 s each on 4 vCPUs (AMD EPYC, Intel Xeon).", "r²SCAN relaxation, 128 runs (168 atoms): 128 to 999 s each on 16 vCPUs (AMD EPYC, Intel Xeon).", "HSE06 single point, 4 runs (168 atoms): 721 to 1,553 s each on 16 vCPUs (AMD EPYC, Intel Xeon)."]}